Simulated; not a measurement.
{"material": "AlN with B on 8.33% of the cation sites, with the dopants filling adjacent basal planes in turn, stress-free", "wanted": "its permittivity, stiffness and piezoelectric constants", "series": ["AlN with 4 B on cation sites, in a cell of 48 formula units, stress-free: the dopants' arrangement changes", "AlN with 4 X on cation sites, in a cell of 48 formula units, with the dopants filling adjacent basal planes in turn, stress-free: the element X changes", "AlN with n B on cation sites, in a cell of 48 formula units, with the dopants filling adjacent basal planes in turn, stress-free: the number n changes"], "method": "Plane-wave PAW DFT in our DFT code, at 0 K, in a neutral periodic cell of 48 formula units, Al44B4N48, with a smooth cutoff centred at 570 eV (510 in HSE06). Structures were searched with the learned potential PET-MAD, and relaxed on the forces of r²SCAN+rVV10. The cell's a and c are relaxed, and it keeps its hexagonal shape. Values in r²SCAN, PBEsol, LDA and HSE06 are each relaxed again in that functional, on its own lattice. Gaps are between the last filled and the first empty level on four k-points that include Γ, after a search for lower electronic states. Optical permittivities and Born charges are by perturbation theory, on k-points that our DFT code refines. The ions' harmonic response, the stiffness and the Berry phases are by finite differences on the k-point (¼, ¼, ¼), and in HSE06 on those four points.", "definitions": "Permittivities are relative and at fixed strain, stiffnesses are at fixed field, and piezoelectric constants are the proper ones. All are those of one domain, with no part from moving walls, hopping defects or a change of phase. Axis 3 is c, from a cation to the anion that it bonds along c, and the tensors are averaged about it. d33f = e33/C33 and e31f = e31 − e33·C13/C33 are a clamped film's, kt² = e33²/(e33² + ε₀·ε33·C33), and the sound speed is the longitudinal one at open circuit. The effective polar frequency is that at which one vibration with all the Born charges' strength would give the ions' part of the permittivity. The shifts are means along axis 3, for a field or a strain along it, and linearity is tested only there. Coordinations are Hoppe's effective ones.", "known_errors": ["Mean errors of r²SCAN+rVV10 against measurements at room temperature, with marks that were set beforehand: undoped wurtzites' stiffness, 5% on 15 values (mark 10%); undoped wurtzites' piezoelectric constants, 17% on 6 values (mark 20%); undoped wurtzites' static permittivity, 8% on 5 values (mark 15%); AlScN's stiffness, 5% on 14 values (mark 10%) and 8% on 6 changes with doping (mark 50%); AlScN's piezoelectric constants e, 10% on 11 values (mark 20%) and 22% on 2 changes with doping (mark 50%); AlScN's piezoelectric constants d, 13% on 7 values (mark 30%); d33 in wurtzite alloys other than AlScN, 57% on 4 values (mark 30%), which misses; their gain in d33, 37% on 6 changes with doping (mark 50%); AlN alloys' coupling, 36% on 7 values (mark 30%) and 65% on 2 changes with doping (mark 50%), which misses; AlN alloys' sound speed, 6% on 5 values (mark 7%) and 20% on 3 changes with doping (mark 50%); AlN alloys' static permittivity, 19% on 8 values (mark 20%); wurtzites' optical permittivity, 12% on 11 values (mark 10%) and 37% on 5 changes with doping (mark 50%), which misses.", "For AlN and its alloys alone, the sizes were off by these amounts: static permittivity −35 to +15% (9 values); constants e −13 to +24% (14 values); constants d −22 to +28% (9 values); coupling −4 to +94% (7 values); stiffness −16 to +14% (19 values); optical permittivity −6 to −3% (3 values).", "Most alloys' measured values are films' or resonators', and laboratories differ by up to about half, so that error may not all be the method's. Strained films, GaN's piezoelectric constants and hosts other than AlN, GaN and ZnO weren't checked against measurements.", "Against denser k-meshes, in three alloys, the semilocal permittivities, stiffnesses and e33 moved by 0.2% at most, and the shears' e by under 2%.", "In 8 polar cells VASP, along our DFT code's patterns of shifts, differed on average by 12.6% in the ions' part of ε33, 1.2% in e33 and 0.3% in C33.", "In 12 nitride alloys, the standard deviation between two or three quasi-random arrangements was 0 to 8% in e33, 1 to 12% in d33f and 0 to 5% in ε33."], "phases": {"wurtzite": {"static_permittivity_33": {"r²SCAN+rVV10": 9.39, "r²SCAN": 9.42, "PBEsol": 10.02, "LDA": 9.75, "HSE06": 9.36}, "static_permittivity_11": {"r²SCAN+rVV10": 8.42, "r²SCAN": 8.46, "PBEsol": 8.84, "LDA": 8.62, "HSE06": 8.26}, "optical_permittivity_33": {"r²SCAN+rVV10": 4.43, "r²SCAN": 4.42, "PBEsol": 4.83, "LDA": 4.73, "HSE06": 4.36}, "optical_permittivity_11": {"r²SCAN+rVV10": 4.28, "r²SCAN": 4.27, "PBEsol": 4.64, "LDA": 4.55, "HSE06": 4.21}, "e33_C_per_m2": {"r²SCAN+rVV10": 1.51, "r²SCAN": 1.46, "PBEsol": 1.6, "LDA": 1.66, "HSE06": 1.55}, "e31_C_per_m2": {"r²SCAN+rVV10": -0.53, "r²SCAN": -0.5, "PBEsol": -0.58, "LDA": -0.6, "HSE06": -0.55}, "e15_C_per_m2": {"r²SCAN+rVV10": -0.24, "r²SCAN": -0.22, "PBEsol": -0.3, "LDA": -0.32, "HSE06": -0.27}, "d33_pm_per_V": {"r²SCAN+rVV10": 4.9, "r²SCAN": 4.8, "PBEsol": 5.8, "LDA": 5.8, "HSE06": 5.1}, "d31_pm_per_V": {"r²SCAN+rVV10": -2.0, "r²SCAN": -1.9, "PBEsol": -2.4, "LDA": -2.4, "HSE06": -2.1}, "d15_pm_per_V": {"r²SCAN+rVV10": -1.9, "r²SCAN": -1.7, "PBEsol": -2.6, "LDA": -2.7, "HSE06": -2.1}, "d33f_pm_per_V": {"r²SCAN+rVV10": 3.81, "r²SCAN": 3.7, "PBEsol": 4.35, "LDA": 4.31, "HSE06": 3.93}, "e31f_C_per_m2": {"r²SCAN+rVV10": -0.95, "r²SCAN": -0.91, "PBEsol": -1.06, "LDA": -1.11, "HSE06": -1.0}, "thickness_coupling_kt2_percent": {"r²SCAN+rVV10": 6.5, "r²SCAN": 6.1, "PBEsol": 7.3, "LDA": 7.6, "HSE06": 6.8}, "C33_GPa": {"r²SCAN+rVV10": 397, "r²SCAN": 396, "PBEsol": 367, "LDA": 385, "HSE06": 394}, "C11_GPa": {"r²SCAN+rVV10": 405, "r²SCAN": 404, "PBEsol": 377, "LDA": 394, "HSE06": 405}, "C12_GPa": {"r²SCAN+rVV10": 138, "r²SCAN": 135, "PBEsol": 134, "LDA": 141, "HSE06": 139}, "C13_GPa": {"r²SCAN+rVV10": 112, "r²SCAN": 110, "PBEsol": 112, "LDA": 117, "HSE06": 115}, "C44_GPa": {"r²SCAN+rVV10": 125, "r²SCAN": 125, "PBEsol": 114, "LDA": 119, "HSE06": 126}, "sound_speed_along_c_km_per_s": {"r²SCAN+rVV10": 11.36, "r²SCAN": 11.34, "PBEsol": 11.01, "LDA": 11.16, "HSE06": 11.33}, "gap_eV": {"r²SCAN+rVV10": 4.23, "r²SCAN": 4.22, "PBEsol": 3.55, "LDA": 3.71, "HSE06": 4.95}, "lattice_constants_A": {"r²SCAN+rVV10": [3.071, 4.903], "r²SCAN": [3.075, 4.909], "PBEsol": [3.079, 4.912], "LDA": [3.055, 4.875], "HSE06": [3.072, 4.897]}, "what_explains_them_in_r²SCAN+rVV10": {"c_over_a": 1.596, "mean_u": 0.3803, "least_and_most_buckling_of_a_column_A": [0.53, 0.78], "volume_per_cation_site_A3": 20.03, "density_g_per_cm3": 3.287, "by_element": {"Al": {"coordination": 4.0, "bond_A": 1.883, "bader_charge_e": 2.5, "born_charge_11_33_e": [2.54, 2.71], "shift_against_N_pm_per_MV_per_cm": 0.21, "shift_against_N_pm_per_percent_of_strain": 0.96}, "B": {"coordination": 3.6, "bond_A": 1.622, "bader_charge_e": 2.2, "born_charge_11_33_e": [2.37, 2.28], "shift_against_N_pm_per_MV_per_cm": 0.16, "shift_against_N_pm_per_percent_of_strain": 0.21}, "N": {"coordination": 3.7, "bond_A": 1.844, "bader_charge_e": -2.48, "born_charge_11_33_e": [-2.52, -2.67]}}, "largest_shear_stress_that_the_held_shape_leaves_GPa": 1.4, "effective_polar_frequency_11_33_per_cm": [653, 631], "ions'_part_of_the_permittivity_33": {"linear": 4.96, "between fields of ±1 MV/cm": 4.95}, "with_the_ions_clamped": {"e33_C_per_m2": -0.45, "C33_GPa": 496}, "ions'_part_of_e33_C_per_m2": {"linear": 1.96, "between strains of ±0.5%": 1.96}}}}, "changes": {"from": "AlN with B on 8.33% of the cation sites, stress-free", "the wurtzite phase's static permittivity along c": {"r²SCAN+rVV10": -0.22, "r²SCAN": -0.23, "PBEsol": -0.16, "LDA": -0.14, "HSE06": -0.16, "methods_agree_on_the_sign": "yes"}, "the wurtzite phase's e33, in C/m²": {"r²SCAN+rVV10": 0.12, "r²SCAN": 0.13, "PBEsol": 0.09, "LDA": 0.08, "HSE06": 0.11, "methods_agree_on_the_sign": "yes"}, "the wurtzite phase's d33 with its plane clamped, in pm/V": {"r²SCAN+rVV10": 0.3, "r²SCAN": 0.32, "PBEsol": 0.23, "LDA": 0.21, "HSE06": 0.27, "methods_agree_on_the_sign": "yes"}, "the wurtzite phase's thickness coupling kt², in %": {"r²SCAN+rVV10": 1.1, "r²SCAN": 1.1, "PBEsol": 0.8, "LDA": 0.7, "HSE06": 0.9, "methods_agree_on_the_sign": "yes"}, "the wurtzite phase's C33, in GPa": {"r²SCAN+rVV10": 1, "r²SCAN": 2, "PBEsol": 0, "LDA": 0, "HSE06": 0, "methods_agree_on_the_sign": "too close to tell"}}, "r²SCAN+rVV10_structure_of_the_wurtzite_phase": {"cell_A": [[9.214, 0.0, 0.0], [0.0, 10.639, 0.0], [0.0, 0.0, 9.806]], "fractional_positions": {"Al": "0.9936 0.9934 0.9983; 0.1730 0.2434 0.0015; 0.0011 0.1659 0.2506; 0.1667 0.4162 0.2508; 0.0016 0.9970 0.4963; 0.1694 0.2482 0.5006; 0.0009 0.1633 0.7488; 0.1670 0.4152 0.7501; 0.0024 0.5003 0.0002; 0.9995 0.6685 0.2422; 0.1708 0.9167 0.2277; 0.0000 0.5016 0.5000; 0.1660 0.7512 0.4947; 0.0017 0.6691 0.7544; 0.1632 0.9101 0.7595; 0.3367 0.1685 0.2424; 0.5000 0.4149 0.2449; 0.3316 0.9987 0.4988; 0.5006 0.2475 0.4989; 0.3377 0.1616 0.7573; 0.4992 0.4098 0.7541; 0.3317 0.4974 0.9993; 0.4886 0.7582 0.0008; 0.3296 0.6670 0.2424; 0.5034 0.9177 0.2421; 0.3343 0.5004 0.5002; 0.4970 0.7521 0.4996; 0.3275 0.6688 0.7536; 0.4968 0.9222 0.7572; 0.8331 0.2462 0.0001; 0.6676 0.1667 0.2397; 0.8339 0.4166 0.2507; 0.6649 0.0011 0.4984; 0.8319 0.2481 0.5003; 0.6628 0.1642 0.7588; 0.8328 0.4158 0.7501; 0.6637 0.4944 0.0003; 0.8262 0.7542 0.9986; 0.6644 0.6667 0.2498; 0.8319 0.9178 0.2444; 0.6646 0.4987 0.5004; 0.8325 0.7506 0.5001; 0.6621 0.6663 0.7504; 0.8260 0.9194 0.7528", "B": "0.1559 0.7520 0.0019; 0.3846 0.0254 0.0183; 0.5068 0.2441 0.0094; 0.6628 0.0070 0.0085", "N": "0.9992 0.0008 0.1889; 0.1677 0.2492 0.1915; 0.0008 0.1660 0.4430; 0.1670 0.4159 0.4433; 0.9982 0.9961 0.6908; 0.1710 0.2467 0.6946; 0.0036 0.1616 0.9404; 0.1675 0.4111 0.9412; 0.0005 0.4993 0.1915; 0.1648 0.7489 0.1689; 0.9989 0.6679 0.4359; 0.1696 0.9165 0.4264; 0.9998 0.5009 0.6928; 0.1648 0.7489 0.6843; 0.0081 0.6726 0.9484; 0.1446 0.8873 0.9462; 0.3429 0.0049 0.1657; 0.5025 0.2500 0.1714; 0.3352 0.1647 0.4346; 0.4992 0.4137 0.4379; 0.3280 0.9976 0.6929; 0.4996 0.2458 0.6900; 0.3576 0.1568 0.9561; 0.5000 0.3916 0.9484; 0.3331 0.4987 0.1898; 0.4981 0.7508 0.1902; 0.3321 0.6665 0.4362; 0.4992 0.9184 0.4344; 0.3357 0.5001 0.6947; 0.4960 0.7542 0.6954; 0.3148 0.6739 0.9465; 0.5014 0.9401 0.9558; 0.6672 0.0015 0.1714; 0.8362 0.2504 0.1906; 0.6659 0.1660 0.4330; 0.8330 0.4161 0.4431; 0.6617 0.0014 0.6892; 0.8307 0.2470 0.6944; 0.6528 0.1601 0.9560; 0.8337 0.4152 0.9416; 0.6668 0.4997 0.1914; 0.8298 0.7507 0.1892; 0.6643 0.6666 0.4430; 0.8307 0.9173 0.4374; 0.6634 0.4981 0.6934; 0.8312 0.7506 0.6950; 0.6562 0.6656 0.9422; 0.8025 0.9303 0.9473"}}, "run_times": ["one phase's search with PET-MAD, and its r²SCAN+rVV10 relaxations in our DFT code, 2 runs (96 atoms): 197 to 203 s each on 8 vCPUs (AMD EPYC).", "r²SCAN+rVV10 relaxations and responses to fields and strains, for 1 phase, in our DFT code (96 atoms): 519 s on 16 vCPUs (AMD EPYC).", "the phases relaxed again in r²SCAN, in our DFT code, with steps from PET-MAD (96 atoms): 42 s on 8 vCPUs (AMD EPYC).", "r²SCAN relaxations and responses to fields and strains, for 1 phase, in our DFT code (96 atoms): 267 s on 16 vCPUs (AMD EPYC).", "the phases relaxed again in PBEsol, in our DFT code, with steps from PET-MAD (96 atoms): 36 s on 8 vCPUs (AMD EPYC).", "PBEsol relaxations and responses to fields and strains, for 1 phase, in our DFT code (96 atoms): 512 s on 16 vCPUs (AMD EPYC).", "the phases relaxed again in LDA, in our DFT code, with steps from PET-MAD (96 atoms): 36 s on 8 vCPUs (AMD EPYC).", "LDA relaxations and responses to fields and strains, for 1 phase, in our DFT code (96 atoms): 290 s on 16 vCPUs (AMD EPYC).", "HSE06 relaxations and responses to fields and strains, for 1 phase, in our DFT code (96 atoms): 101 s on one H200."]}